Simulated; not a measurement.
{"formula": "ScHCl2", "space_group": "P6_3/mmc", "property": "band gap", "method": {"name": "HSE06, without phonons or spin–orbit coupling, but for the values that name the coupling", "program": "dft"}, "notes": ["HSE06's band edges were sought on its k-mesh, at points where the ground state's bands lie at or near their edges, and where its own levels pointed to a narrower gap. So a place that symmetry doesn't fix is usually taken from those bands, and is only rough.", "Coordinates of k are in the reciprocal axes of the conventional cell."], "values": {"band_gap_eV": 4.17, "gap_type": "indirect, but nearly direct", "valence_top_at": "Γ", "conduction_bottom_at": "near k = (0.08, 0.08, 0)", "least_direct_gap_eV": 4.19, "least_direct_gap_at": "Γ", "band_gap_with_spin_orbit_eV": 4.17}, "structure": {"cell": {"a": 3.464, "c": 12.882}, "sites": [["Sc", "2b", 0, 0, 0.25], ["H", "2c", "1/3", "2/3", 0.25], ["Cl", "4f", "1/3", "2/3", 0.6184]], "relaxed_in": "r²SCAN+rVV10", "starting_structure": "a calculated one from the Open Quantum Materials Database"}, "ground_state": {"method": "r²SCAN+rVV10", "program": "dft", "energy_above_hull_meV_per_atom": 0, "band_gap_eV": 3.37, "magnetic_order": "none"}, "notes_on_the_results": {"notes": ["Spin–orbit coupling doesn't change the gap in r²SCAN on this structure, and so is taken not to change HSE06's."], "on_the_method": {"known_error": "In our tests on ten ionic halides to which it gave 4 to 6 eV, HSE06 was 1.1 to 2.6 eV narrower than the measured band gap."}}, "run_times": {"this_property": ["HSE06 single point with band energies (8 atoms, 54 k-points, bands at 1 k-point): 6 s on 16 vCPUs (AMD EPYC).", "r²SCAN single point, 2 runs (8 atoms): 4 s (363 k-points) and 5 s (98 k-points) on 4 vCPUs (AMD EPYC).", "r²SCAN single point with band energies, 2 runs (8 atoms, 98 k-points): 4 s (bands at 11 k-points) and 6 s (bands at 58 k-points) on 4 vCPUs (AMD EPYC).", "r²SCAN+SOC single point with band energies (8 atoms, 98 k-points, with a search for the band edges over many further k-points): 5 s on 16 vCPUs (AMD EPYC).", "Together these used 4.2 vCPU-minutes.", "Of these, the runs added for a study of the band edges with spin–orbit coupling (methods run: r²SCAN, r²SCAN+SOC) used 2.6 vCPU-minutes.", "A calculation may also rest on runs that weren't added for it."]}}